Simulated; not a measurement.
{"property": "capture of carriers at a defect's level", "host": "4H-SiC", "formula": "SiC", "space_group": "P6_3mc", "defect": "C on a site of Si next to a vacancy of Si", "symbol": "C_Si–v_Si", "level": "(0/-1)", "lies_on": "the hexagonal site of Si and the quasi-cubic site of Si", "method": "Every value is calculated by DFT, and not measured, in our plane-wave PAW DFT code. Each is under its method's name: the screened hybrid HSE06; DD-r²SCAN, which is r²SCAN with a share of 1/ε∞ = 0.151 of unscreened exact exchange; the middle-range hybrid HISS; or plain r²SCAN, whose gap is too narrow. The cell has 160 sites, on r²SCAN's lattice, with a shifted 2×2×2 k-mesh and smooth cutoffs centred on 390 eV (HSE06, DD-r²SCAN, HISS and r²SCAN). Each charge's start came from a search of many sites, shapes and spins in r²SCAN and HSE06, on an earlier build. HSE06 relaxed those starts. To find two states that a downhill path joins, one charge's structure is then given the other charge and relaxed. Each method relaxed both states at those spins, and followed each along the line through the minima, with closed shells kept unpolarised. Lower electronic states were searched for at both minima's structures, and not at the other points. The points take a looser SCF tolerance than the default, which moved a test's energy by under 0.2 meV. Where the carrier leaves its orbital on the defect, the difference of the two curves is extended as a straight line. Levels have Kumagai and Oba's correction (Phys. Rev. B 89, 195205), and count from that method's own band edges. The ions beyond the cell are added, as a second vibration that a point charge displaces, to the relaxation energies, Huang–Rhys factors, light, barriers and cross-sections. Cross-sections follow Alkauskas, Yan and Van de Walle (Phys. Rev. B 90, 075202), on each method's anharmonic curves. All take HSE06's electron–phonon coupling with the bands within 26 meV of the edge, uncorrected for the cell's charge, and a point charge's Sommerfeld factor at HSE06's harmonic mean mass. That analysis is by our own code. There is no spin–orbit coupling, dispersion term, vibrational entropy or narrowing of the gap by vibrations.", "lab_check": {"result": "This kind missed most of the marks that were set before it was compared with measurements. Only its levels passed. The figures are HSE06's, mostly for Si, Ge and GaN, and no gate oxide or silicon nitride was checked.", "levels": "Passed in HSE06 and DD-r²SCAN, and missed in the other two. 55 of 57 were found, and missed by 0.13 eV on average (10% of the gap), and by up to 0.67. DD-r²SCAN's missed by 0.13, HISS's by 0.18 and r²SCAN's by 0.28. Differences within a host missed by 0.14 eV, which is 90% of their mean size, though those over 0.2 eV had the right sign in 93% of pairs. The only three in oxides (Ga₂O₃ and ZnO) were all about 0.4 eV too shallow (34 to 71% of their depth). HSE06's gaps of GaN and AlN are 8% too narrow, and the other hybrids' 5 to 16% too wide. Oxides' gaps may be further off.", "relaxation_energies": "Missed. 20 were too large by 0.17 eV on average (53% of the measured mean), as an offset and not a factor, and the other hybrids' were larger still. In GaN about 0.07 eV of that comes from how the measured ones are defined. Changes within a host were good to 28%, and those over 0.1 eV had the right sign in 96% of pairs. Ten phonon energies were 37% too low, largely as they leave out the ions beyond the cell.", "light": "Missed. All 16 energies were too low, by 0.45 eV on average (17%; DD-r²SCAN's missed by 12% and HISS's by 11%) and by up to 1.3 in ZnO, though changes over 0.2 eV within a host all had the right sign. Ten widths in GaN were within 11% on average, but their order was unreliable.", "cross_sections": "Missed badly. 30 of 44 got a value. The 16 that release under three times their relaxation energy were off by a median factor of 10, and by up to 10⁵. The other 14 were off by a median factor of about 6,000, and by up to 10¹⁰ or more, nearly all too low, as were all 7 at attractive centres.", "barriers": "Missed. The cross-sections' own had a value for only 11, which missed by 0.02 eV on average, or as much as their size. Of the 16 classical barriers on the curves, 8 were under 0.1 eV, and the rest were 0.12 to 2.3 eV. So a high barrier or a small cross-section here doesn't show that the real capture is slow."}, "known_error": "A random sample, of 69 levels of 25 defects, was repeated in HSE06 in a cell about twice as large, at one k-point. In gaps over 2 eV the levels moved by 0.3% of the gap on average, the relaxation energies by 1.5% of their mean and the barriers by 5% of theirs. In narrower gaps those were 1.3%, 7% and 27%, the last mostly in a few cases. Cross-sections typically moved under twofold, but at worst by over 10⁵ (in Ge). By the later, fuller set of those repeats, about one in nine distances between the minima, and one in seven Huang–Rhys factors, moved by 10% or more. Searching 26 crossings in all coordinates changed their barriers by about 20% of their mean, and lowered 5 by over 0.1 eV. In a small cell, VASP's HSE06 repeated 172 sums of the two relaxation energies to 0.3% of their mean in the wider gaps, and to 0.5% in the narrower. In one more it ended in another electronic state, and was 55% higher. A barrier that rests on an extended curve is rough. Searching 61 defects again, with three times the random moves, found a lower state at 7 of their 183 stable charges (4%).", "definitions": "Q is the mass-weighted distance along the straight line from the higher charge's minimum (x = 0) to the lower's (x = 1). A charge's relaxation energy is its energy at the other's structure above its own minimum. Its phonon energy is from the cell's curvature along Q about that minimum, and its Huang–Rhys factor counts the phonons in its relaxation. A barrier on the curves is the least classical energy at which the two states meet, with the carrier at its band's edge. Tunnelling or a crossing off the line can make a real activation energy far lower, and a repulsive centre's field adds to it. Marcus's is (released − λ)²/4λ, for the mean relaxation energy λ, where the two are within twofold. A capture is inverted if it releases more than the final charge's relaxation energy. Light's energies are vertical ones, between the level and that band's edge. They're given where they lie in the gap and both charges keep the carrier on the defect, and don't show that it glows. A width is at half height, for a Gaussian. It takes one vibration along the line for all those in the cell, and so is narrower than they would give wherever soft and stiff ones both take part. A cross-section is for direct capture by many phonons alone, into one final structure, and is the coefficient over √(3kT/m), with the density-of-states mass. It leaves out capture through excited or hydrogen-like states, other vibrations, Auger capture and light, so a real one can be far larger. The carrier is taken to be in its band, though many oxides trap holes by themselves. A host's atom between the sites, with an empty site beside it, has sometimes just swung aside by about 1 Å, with its bonds whole. A small v is a vacancy.", "part_of_each_relaxation_energy_from_ions_beyond_the_cell_eV": 0.09, "states": [{"charge": 0, "net_spin_μB": 0}, {"charge": -1, "net_spin_μB": 1}], "electron_capture": {"reaction": "C_Si–v_Si(0) + e⁻ → C_Si–v_Si(-1)", "centre": "neutral", "barrier_rests_on_an_extended_curve_in": "HSE06, DD-r²SCAN, HISS and r²SCAN", "no_cross_section": "No usable electron–phonon coupling was obtained."}, "hole_capture": {"reaction": "C_Si–v_Si(-1) + h⁺ → C_Si–v_Si(0)", "centre": "attractive", "barrier_rests_on_an_extended_curve_in": "HSE06, DD-r²SCAN and HISS", "no_cross_section": "No usable electron–phonon coupling was obtained."}, "agreement_between_methods": {"the_level_lies": {"in the gap's upper half": "HSE06, DD-r²SCAN and HISS", "in the gap's lower half": "r²SCAN"}, "the_electron's_capture_is": {"inverted": "HSE06, DD-r²SCAN, HISS and r²SCAN"}, "the_hole's_capture_is": {"inverted": "HSE06, DD-r²SCAN, HISS and r²SCAN"}, "range_of_λ_among_the_hybrids_as_percent_of_its_mean": 30}, "host_crystal": {"primitive_cell_Å": ["3.0779 0.0000 0.0000", "-1.5390 2.6655 0.0000", "0.0000 0.0000 10.0772"], "supercell_matrix": [[0, 4, 0], [2, -1, -1], [-5, -2, 0]], "nearest_image_Å": 12.3}, "run_times": ["HSE06 relaxation and search for lower electronic states in our DFT code, 4 runs (159 atoms): 21 to 41 s each on one H100.", "HSE06 in our DFT code: both charges' relaxations, the points of both curves, and the searches for lower electronic states (159 atoms): 235 s on one H100.", "HSE06 relaxation of the perfect supercell, and band edges in the primitive cell, in our DFT code (160 atoms): 12 s on one H200.", "HSE06 electron–phonon couplings with the band edges in our DFT code (159 atoms): 76 s on one H100.", "DD-r²SCAN in our DFT code: both charges' relaxations, the points of both curves, and the searches for lower electronic states (159 atoms): 275 s on one H100.", "DD-r²SCAN relaxation of the perfect supercell, and band edges in the primitive cell, in our DFT code (160 atoms): 15 s on one H100.", "HISS in our DFT code: both charges' relaxations, the points of both curves, and the searches for lower electronic states (159 atoms): 273 s on one H100.", "HISS relaxation of the perfect supercell, and band edges in the primitive cell, in our DFT code (160 atoms): 33 s on one H200.", "r²SCAN in our DFT code: both charges' relaxations, the points of both curves, and the searches for lower electronic states (159 atoms): 1,219 s on 32 vCPUs (AMD EPYC 9755).", "r²SCAN relaxation of the perfect supercell, and band edges in the primitive cell, in our DFT code (160 atoms): 17 s on 32 vCPUs (AMD EPYC)."]}